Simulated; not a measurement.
{"formula": "Sr3ScZr2As6", "space_group": "C2/m", "property": "orbital make-up of the electronic states", "method": {"name": "r²SCAN+rVV10, with Löwdin's projections of the states", "program": "our DFT code", "known_error": "In our tests on 61 crystals, our DFT code and VASP agreed within 0.05 eV on a centre and 1 point on a share nine times in ten, but another choice of orbitals often changes a share by 10 to 60% of itself, and typically moves a centre by 0.1 eV, or by 0.3 for an early metal's d and 0.7 for a metal's p."}, "notes": ["Our DFT code projects the states on free atoms' orbitals, made orthogonal by Löwdin's method, and our own script averages over energy, so counts and shares are approximate.", "A shell's centre is the mean energy of the middle 80% of its filled states, over all its element's atoms, and its marks are the means around their 10% and 90% points. Its count includes its share of the bonds, so a formally empty shell has one too.", "Energies are from the Fermi level, and states are counted down to −17 eV. A shell may have gaps between its marks, so its centre is a mean and needn't be a level. Weight in a distant band can pull a mark far out, and the centre too.", "Densities of states are of both spins, and are converged to about 5%, except beside narrow peaks and in dips. Those at the Fermi level are averaged over about 0.1 eV, so beside a steep edge they take in its tail.", "The rest of the states lies in shells that aren't named, such as most elements' outer s, or in no orbital, as between the atoms. Most metals' empty p shells aren't projected on, so their neighbours' counts and shares take in part of that weight.", "The empty d shell of Sr is projected on for the shares, and not for the counts.", "The d shells of Sr and Sc are wide enough to take in part of the neighbours' states, so their weight in the filled states and at the Fermi level can be too high."], "values": {"filled_shells": {"Sc 3d": {"electrons_per_atom": 1.7, "centre_eV": null, "lower_mark_eV": null, "upper_mark_eV": -0.6}, "Zr 4d": {"electrons_per_atom": 2.7, "centre_eV": null, "lower_mark_eV": null, "upper_mark_eV": -1.0}, "As 4s": {"electrons_per_atom": 1.7, "centre_eV": -9.88, "lower_mark_eV": -10.4, "upper_mark_eV": -8.8}, "As 4p": {"electrons_per_atom": 4.2, "centre_eV": -1.8, "lower_mark_eV": -3.2, "upper_mark_eV": -0.5}}, "states_at_the_fermi_level_per_eV_per_atom": 0.23, "mean_states_per_eV_per_atom_in_ranges_from_the_fermi_level": {"−1.5 to 0 eV": 0.76, "−0.3 to 0 eV": 0.35, "0 to 0.3 eV": 0.18, "0 to 1.5 eV": 0.18}, "shares_at_the_fermi_level_percent": {"As 4p": 71, "Sr 4d": 12, "Zr 4d": 9, "Sc 3d": 4, "As 4s": 1, "the rest": 2}, "states_at_the_fermi_level_per_eV_per_atom_of_its_element": {"Sr 4d": 0.12, "Sc 3d": 0.11, "Zr 4d": 0.13, "As 4s": 0.003, "As 4p": 0.34}}, "structure": {"cell": {"a": 7.002, "b": 12.124, "c": 7.405, "beta": 108.36}, "sites": [["Sr", "2a", 0, 0, 0], ["Sr", "4g", 0, 0.3338, 0], ["Sc", "2d", 0, 0.5, 0.5], ["Zr", "4h", 0, 0.1669, 0.5], ["As", "4i", 0.2352, 0, 0.7118], ["As", "8j", 0.2384, 0.3323, 0.7119]], "relaxed_in": "r²SCAN+rVV10", "starting_structure": "a calculated one from the Alexandria database"}, "ground_state": {"method": "r²SCAN+rVV10", "program": "our DFT code", "energy_above_hull_meV_per_atom": 32, "magnetic_order": "none"}, "notes_on_the_results": {"notes": ["Part of Sc 3d lies far down, among the s bands, which pull its lower mark down to −6.6 eV, and can pull its centre too, which comes out at −1.71 eV, so neither is given as a value.", "Part of Zr 4d lies far down, among the s bands, which pull its lower mark down to −7.2 eV, and can pull its centre too, which comes out at −2.29 eV, so neither is given as a value.", "Within 1.5 eV of the Fermi level the density of states, per eV and atom and averaged over about 0.1 eV, is highest (1.21) at −1.40 eV. It stays above half of that from −2.18 to −0.38 eV, which reaches beyond those 1.5 eV. Within 1.5 eV of the Fermi level it is lowest (0.074) at +0.50 eV."]}, "run_times": {"this_property": ["Our DFT code, r²SCAN+rVV10 single point with density of states, 2 runs (12 atoms, 180 k-points, 1,210-point k-mesh for the density of states): 68 to 71 s each on 16 vCPUs (AMD EPYC).", "Of these, the runs added for the analysis of the shells (methods run: r²SCAN+rVV10) used 18 vCPU-minutes.", "Of these, the runs added for the analysis of the Fermi level (methods run: r²SCAN+rVV10) used 19 vCPU-minutes.", "A calculation may also rest on runs that weren't added for it."]}}